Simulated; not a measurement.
{"step": "(Cp)* + O* → cyclo[CCHCHCHCH]* + OH*", "abbreviations": {"Cp": "cyclopentadienyl, C5H5"}, "face": "Rh(111)", "about": "Part of a network of reactions for the thermal atomic layer deposition of Rh on itself. The slab was cut from the crystal at rev-vdW-DF2's lattice (a = 3.811 Å), and is 6.6 Å thick, with its lowest 50% of atoms held. In rev-vdW-DF2's tests of this slab with Cl, CO and an adatom, a finer k-mesh than the energies' moved an energy of adsorption by up to 0.01 eV (0.6%), a wider cell (where the site was the same) by 0.04 eV (2.1%), and more held layers by 0.06 eV (3.0%), where the percentages are of those energies' mean size. The clean slab has no moment in rev-vdW-DF2, but r²SCAN+rVV10 has a magnetic state that is 3 meV an atom lower, which isn't used.", "method": "Plane-wave PAW DFT in our DFT code. rev-vdW-DF2 made the structures and vibrations, from starts that learned potentials proposed, and r²SCAN+rVV10, optB88-vdW and RPBE are single points on those structures. optB88-vdW is close kin to rev-vdW-DF2, so their agreement shows little, and RPBE has no dispersion, so it binds large fragments too weakly. A star marks what is adsorbed. Each fragment is alone in its cell on a clean face, where a film that grows is crowded and rough. Energies are electronic, with no zero-point energy unless they say so. The slab is Rh64, with its lowest 32 atoms held, in a cell of 1.01 nm² by 22.5 Å, with a dipole correction. Its k-mesh is 2×2 shifted for structures and 3×3 shifted for energies, which are extrapolated from a Gaussian smearing of 0.2 eV. Each energy had a search for lower electronic states. rev-vdW-DF2's also tested for a magnet, and the other methods have spin only where it found one. Wavenumbers are with the slab held still, so by the reduced mass the stretch of a bond to one of its atoms is too low, by up to about half where that atom is much the lighter. Reactants and products are each at their lowest found, and apart, from runs that aren't among those timed here. Atoms count as bonded within 1.22 times the sum of their covalent radii plus 0.1 Å, and hollows of different stacking aren't told apart.", "search": "The learned potential PET-MAD began 18 scans and 40 guesses with the bonds half made, and refined the lowest, which it also tried at 24 other places. Another learned potential climbed from 32 copies of the lowest tops. DFT tried 3 of the lowest paths, and a lower one may exist. Moves between sites and conformers are taken to be faster than the step. One calculator jumped between all these structures, which is the likely cause of any warning on its trajectory's energy.", "known_errors": ["Against 15 barriers of small molecules on Ru, Rh, Ir and NiAl, derived from measurements (three are those of functionals that match molecular beams, one of them RPBE), the mean absolute error was 0.41 eV (46% of the mean size) in rev-vdW-DF2, 0.50 (55%) in r²SCAN+rVV10, 0.35 (39%) in optB88-vdW and 0.16 (18%) in RPBE. On average rev-vdW-DF2 put the 7 from the gas 0.56 eV (77%) too low, the 5 splittings on the surface 0.29 eV (31%) too low and the 3 recombinations 0.28 eV (22%) too high. In rev-vdW-DF2, 29 differences between them of over 0.2 eV (0.87 on average) were 58% off, and 86% had the right sign. So rev-vdW-DF2 missed our pass mark (0.2 eV and 25%, with differences under 50% off and 85% right in sign). RPBE met it. Trends between faces are barely tested. No measured case had a halogen, a precursor or a large ligand, or was on Mo or a silicide.", "A random 162 steps were searched again on PET-MAD alone, about three times as hard and from another seed. In rev-vdW-DF2 its top was over 0.1 eV lower (about 14% of a typical barrier) in 24, and that much higher in 11. Only 10 of the lower ones were converged saddles that lead to the products, and those were at most 0.5 eV lower.", "As a test of the program alone, VASP made r²SCAN+rVV10 single points on the same structures for 1099 steps of smaller fragments without spin. Its barriers differed from our DFT code's by a mean 0.004 eV (0.6% of their mean size), and by at most 0.03."], "outcome": "The top is a saddle that was converged on DFT's forces, with a negative curvature along its mode. DFT relaxations from its two sides gave the structures before and after it. Those could stop at 0.05 eV/Å, so either may be a shelf and no true minimum.", "top_above_the_reactants_eV": {"rev-vdW-DF2": 1.73, "r²SCAN+rVV10": 1.82, "optB88-vdW": 1.76, "RPBE": 1.77, "range": "0.09 eV, 5% of their mean size (0.09 eV without RPBE)"}, "reaction_energy_eV": {"rev-vdW-DF2": 0.98, "r²SCAN+rVV10": 0.95, "optB88-vdW": 1.0, "RPBE": 1.04, "range": "0.09 eV, 9% of their mean size (0.05 eV without RPBE)", "signs": "agree"}, "rates": {"about": "By transition-state theory, at kT/h over the highest in free energy of the top and the two sides, with no tunnelling, diffusion or count of equivalent paths. Where two fragments meet, a constant is per site, and is to be multiplied by both coverages. The adsorbate's atoms vibrate harmonically on a rigid slab, with imaginary modes and those under 50 cm⁻¹ raised to that, which understates the entropy of what is loosely bound.", "°C": [200, 300, 400], "forward": {"rev-vdW-DF2_zero_point_change_to_the_top_eV": -0.17, "rev-vdW-DF2_prefactor_over_the_top_at_300_°C_per_s": "1.3e+13", "log10_rate_constant_per_s": {"rev-vdW-DF2": [-3.6, -0.6, 1.5], "r²SCAN+rVV10": [-4.6, -1.4, 0.8], "optB88-vdW": [-4.0, -0.9, 1.2], "RPBE": [-4.0, -1.0, 1.2], "range": [1.0, 0.8, 0.7], "range_without_RPBE": [1.0, 0.8, 0.7]}}, "backward": {"rev-vdW-DF2_zero_point_change_to_the_top_eV": -0.11, "rev-vdW-DF2_prefactor_over_the_top_at_300_°C_per_s": "4.6e+12", "log10_rate_constant_per_s": {"rev-vdW-DF2": [5.7, 6.9, 7.8], "r²SCAN+rVV10": [4.5, 5.9, 6.9], "optB88-vdW": [5.6, 6.9, 7.7], "RPBE": [6.0, 7.2, 8.0], "range": [1.5, 1.3, 1.1], "range_without_RPBE": [1.2, 1.0, 0.9]}}}, "in_rev-vdW-DF2": {"apart": {"(Cp)*": "C to 1 Rh (×5)", "O*": "O to 3 Rh", "cyclo[CCHCHCHCH]*": "C to 3 Rh; C to 1 Rh (×4)", "OH*": "O to 3 Rh"}, "along_the_path": {"before": {"eV_against_the_top_on_the_structures_mesh": -1.69, "parting_C1–H2_Å": 1.1, "forming_H2–O11_Å": 2.98, "bonded": "C to 1 Rh (×5); O to 3 Rh"}, "top": {"eV_against_the_top_on_the_structures_mesh": 0.0, "parting_C1–H2_Å": 1.57, "forming_H2–O11_Å": 1.13, "bonded": "C to 1 Rh (×5); O to 2 Rh"}, "after": {"eV_against_the_top_on_the_structures_mesh": -0.29, "parting_C1–H2_Å": 2.53, "forming_H2–O11_Å": 0.98, "bonded": "C to 1 Rh (×5); O to 2 Rh"}}, "at_the_top": {"bonds_to_the_slab_Å": {"C1–Rh(s)": [2.04], "C3–Rh(s)": [2.3], "C5–Rh(s)": [2.18], "C7–Rh(s)": [2.18], "C9–Rh(s)": [2.3], "O11–Rh(s)": [2.05, 2.05]}, "own_bonds_Å": {"C1–C3": 1.47, "C3–C5": 1.44, "C5–C7": 1.48, "C1–C9": 1.47, "C7–C9": 1.44}, "bader_charge_e": -0.79, "bader_charges_e": {"C1": -0.25, "C3": -0.11, "C5": -0.09, "C7": -0.09, "C9": -0.1, "O11": -0.9}, "work_function_eV": {"clean": 5.43, "with_it": 4.94}, "d_band_centre_of_the_bonded_atoms_when_clean_eV": -1.77, "largest_move_of_a_slab_atom_Å": 0.15, "wavenumbers_cm-1": "783i 97 108 129 277 306 318 359 443 526 572 632 751 770 773 778 847 858 929 969 990 1024 1084 1210 1217 1242 1261 1311 1319 3035 3037 3077 3088", "structure_Å": "C1 0.00 0.00 1.99; H2 1.36 -0.78 1.99; C3 -0.18 1.45 2.11; H4 0.62 2.13 2.40; C5 -1.58 1.77 2.23; H6 -1.98 2.66 2.71; C7 -2.32 0.48 2.23; H8 -3.30 0.38 2.71; C9 -1.35 -0.57 2.11; H10 -1.53 -1.61 2.40; O11 2.29 -1.32 1.64; Rh(s) 0.23 -0.13 -0.04; Rh(s) -1.11 2.21 0.15; Rh(s) -2.47 -0.14 0.14; Rh(s) 1.64 -2.48 0.08; Rh(s) 2.97 -0.18 0.08"}}, "run_times": ["a search for a fragment's poses with the learned potential PET-MAD (74 atoms): 224 s on 16 vCPUs (AMD EPYC).", "a search for a step's saddles with the learned potential PET-MAD (75 atoms): 858 s on 16 vCPUs (AMD EPYC).", "rev-vdW-DF2 search for a saddle and its ends in our DFT code, with the learned potential PET-MAD choosing the steps (75 atoms): 542 s on 16 vCPUs (AMD EPYC).", "rev-vdW-DF2 relaxation of a slab in our DFT code (64 atoms): 27 s on 16 vCPUs (AMD EPYC).", "rev-vdW-DF2 single point on a slab in our DFT code, with a search for lower electronic states, 3 runs (64 to 75 atoms): 21 to 254 s each on 16 vCPUs (AMD EPYC).", "r²SCAN+rVV10 single point on a slab in our DFT code, with a search for lower electronic states, 2 runs (64 to 75 atoms): 103 to 123 s each on 16 vCPUs (AMD EPYC).", "optB88-vdW single point on a slab in our DFT code, with a search for lower electronic states, 2 runs (64 to 75 atoms): 43 to 56 s each on 16 vCPUs (AMD EPYC).", "RPBE single point on a slab in our DFT code, with a search for lower electronic states, 2 runs (64 to 75 atoms): 26 to 37 s each on 16 vCPUs (AMD EPYC).", "searches for saddles and their ends with a learned potential, and not DFT (75 atoms): 18 s on one shared H100.", "rev-vdW-DF2 force constants of an adsorbate by finite differences in our DFT code, 2 runs (75 atoms): 375 to 424 s each on 16 vCPUs (AMD EPYC)."]}